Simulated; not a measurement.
{"formula": "SiS2", "space_group": "P-3m1", "property": "Seebeck coefficient against doping and temperature", "of": {"carriers": "holes"}, "method": {"name": "Boltzmann equation at a constant relaxation time, on r²SCAN's bands with spin–orbit coupling and without rVV10", "program": "The DFT code and BoltzTraP2 26.3.1", "known_error": "In our only tests with gaps over 1 eV in r²SCAN, on three oxides and TiCoSb, whose gaps reach 2.2 eV, it fell short of all 14 measured coefficients, typically by a third."}, "notes": ["BoltzTraP2 interpolated the bands from 597 k-points that symmetry leaves distinct, and misses further points near the edges by about 2 meV.", "Each mass is that of one parabolic band with as many holes and the same conductivity or Seebeck coefficient.", "The values without an axis are for grains of all orientations side by side.", "While one sign of carrier conducts, the coefficient depends on how the relaxation time changes with energy, and not on its length. The second set of values has scattering in proportion to the density of states, which in doped crystals missed measurements by more, nearly always falling short, and sometimes had the wrong sign.", "Doping only moves the Fermi level in the static crystal's bands, which is crude at 10²¹ per cm³. Phonon drag and polarons are left out, and whether the crystal can be so doped or so heated isn't calculated.", "The remaining notes are on the crystal's structure and ground state.", "The gap in r²SCAN+rVV10 is typically 20 to 30% too narrow, by our tests."], "caution": "Some of these results are doubtful; see the notes after them.", "structure": {"cell": {"a": 3.281, "c": 5.894}, "sites": [["Si", "1a", 0, 0, 0], ["S", "2d", "1/3", "2/3", 0.2229]], "relaxed_in": "r²SCAN+rVV10", "starting_structure": "a calculated one from the Open Quantum Materials Database"}, "values": {"net_doping_per_cm3": [1e+18, 1e+19, 1e+20, 1e+21], "seebeck_coefficient_microvolt_per_K": {"300 K": [680, 482, 288, 121], "600 K": [770, 572, 374, 185], "900 K": [816, 619, 421, 227]}, "seebeck_coefficient_with_scattering_by_density_of_states_microvolt_per_K": {"300 K": [606, 409, 218, 73], "600 K": [712, 514, 318, 141], "900 K": [769, 572, 375, 188]}, "seebeck_coefficient_by_axis_microvolt_per_K": {"a": {"300 K": [676, 479, 285, 115], "600 K": [763, 565, 367, 177], "900 K": [809, 611, 413, 219]}, "c": {"300 K": [754, 557, 367, 200], "600 K": [850, 652, 454, 252], "900 K": [878, 680, 481, 280]}}, "conductivity_over_relaxation_time_1e18_per_ohm_m_s": {"300 K": [0.048, 0.48, 4.7, 43], "600 K": [0.04, 0.4, 3.9, 37], "900 K": [0.034, 0.34, 3.4, 32]}, "conductivity_over_relaxation_time_by_axis_1e18_per_ohm_m_s": {"a": {"300 K": [0.069, 0.69, 6.8, 60], "600 K": [0.055, 0.55, 5.4, 49], "900 K": [0.045, 0.45, 4.5, 42]}, "c": {"300 K": [0.0059, 0.059, 0.61, 8.4], "600 K": [0.0097, 0.097, 0.98, 11], "900 K": [0.012, 0.12, 1.2, 12]}}, "undoped_seebeck_coefficient_microvolt_per_K": {"900 K": -322}, "undoped_seebeck_coefficient_with_scattering_by_density_of_states_microvolt_per_K": {"900 K": -823}, "undoped_seebeck_coefficient_by_axis_microvolt_per_K": {"a": {"900 K": -373}, "c": {"900 K": 604}}, "undoped_conductivity_over_relaxation_time_1e18_per_ohm_m_s": {"900 K": 0.0011}, "undoped_conductivity_over_relaxation_time_by_axis_1e18_per_ohm_m_s": {"a": {"900 K": 0.0016}, "c": {"900 K": 0.00017}}, "undoped_carriers_of_each_sign_per_cm3": {"900 K": 1.1e+16}, "fermi_level_below_the_valence_band_top_eV": {"300 K": [-0.14, -0.08, -0.01, 0.07], "600 K": [-0.34, -0.22, -0.1, 0.04], "900 K": [-0.56, -0.38, -0.2, -0.01]}, "conductivity_mass_in_electron_masses": {"300 K": [0.59, 0.59, 0.6, 0.66], "600 K": [0.71, 0.71, 0.72, 0.77], "900 K": [0.82, 0.82, 0.83, 0.87]}, "seebeck_mass_in_electron_masses": {"300 K": [4.2, 4.2, 4.3, 4.5], "600 K": [4.3, 4.3, 4.3, 4.2], "900 K": [4.1, 4.1, 4.1, 4.0]}, "highest_power_factor_over_relaxation_time_1e10_W_per_m_K2_s": {"300 K": 63, "600 K": 130, "900 K": 170}, "doping_at_that_power_factor_per_cm3": {"300 K": 7e+20, "600 K": 1e+21, "900 K": 1e+21}, "seebeck_coefficient_at_that_power_factor_microvolt_per_K": {"300 K": 143, "600 K": 185, "900 K": 227}, "gap_of_these_bands_eV": 1.72}, "ground_state": {"method": "r²SCAN+rVV10", "program": "dft", "energy_above_hull_meV_per_atom": 98, "magnetic_order": "none"}, "notes_on_the_results": {"notes": ["The bands have a gap of 1.72 eV, against a gap of 1.73 eV without spin–orbit coupling.", "Within 0.3 eV of their top, the valence bands have maxima at a point near k = (0.14, 0, 0.07) (6 valleys) and at a point near k = (0.11, 0, 0) (6 valleys, 0.15 eV lower). Here k is in the reciprocal axes of the conventional cell. Valleys with a barrier of under 15 meV between them count as one.", "The undoped values hang on the gap, and the coefficient above all on the assumption that electrons and holes have the same relaxation time. At 900 K they hold only for a perfect crystal, since a real one's defects can outnumber so few carriers. At 900 K the coefficient can be tens of μV/K off, since the sums count no state over 18 kT from the Fermi level. At 300 and 600 K the gap is too wide for the sums to give them.", "The highest power factor is sought among the dopings of 10¹⁷ to 10²¹ per cm³ that give the coefficient the carriers' own sign, and leave the Fermi level within 0.5 eV of the gap. At 600 and 900 K it is still rising at one of those limits.", "The remaining notes are on the crystal's structure and ground state.", "The crystal lies 98 meV per atom above another structure of this formula, one from the Materials Project in space group P2_1/c.", "Another structure of this formula, a measured one (COD 1010272) in space group Ibam, whose strongest bonds, judged by their lengths, form chains, lies 91 meV per atom below the crystal."]}, "run_times": {"this_property": ["r²SCAN single point, 2 runs (3 atoms): 4 s (196 k-points) and 5 s (847 k-points) on 4 vCPUs (AMD EPYC).", "r²SCAN single point with band energies, 3 runs (3 atoms, 196 k-points): from 4 s (bands at 39 k-points) to 6 s (bands at 141 k-points) on 4 vCPUs (AMD EPYC), summing to 15 s.", "r²SCAN+SOC single point with band energies (3 atoms, 196 k-points, bands at 94 k-points): 9 s on 4 vCPUs (AMD EPYC).", "r²SCAN+SOC single point with band energies, 2 runs (3 atoms, 196 k-points): 5 s (bands at 253 k-points) and 8 s (bands at 290 k-points) on 16 vCPUs (AMD EPYC).", "BoltzTraP2, band interpolation and Boltzmann transport (3 atoms, 6 bands, 597 irreducible k-points): 25 s on 4 vCPUs (AMD EPYC).", "BoltzTraP2, band interpolation and search for valleys (3 atoms, 6 bands, 597 irreducible k-points): 17 s on 4 vCPUs (AMD EPYC).", "Together these used 8.5 vCPU-minutes."]}}